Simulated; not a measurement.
{"formula": "Sn2Ta2O7", "space_group": "Fd-3m", "property": "the band gap in LAK, TASK, mTASK or HLE17, semilocal stand-ins for a hybrid", "method": {"name": "a meta-GGA made for gaps, starting from the crystal as relaxed in r²SCAN", "program": "VASP 6.6.1", "settings": {"functional": "LAK"}, "run_in": "LAK", "in_general": "Each meta-GGA is self-consistent on the ground state's structure and magnetic order, without spin–orbit coupling. Against measured gaps, our mean signed errors for s–p semiconductors and for insulators over 4.5 eV were: TASK +0.1 and −0.5 eV, mTASK +0.4 and +0.5, LAK −0.2 and −2.4, HLE17 −0.3 and −1.7, and r²SCAN −0.6 and −2.5. All were low for oxides with empty d shells, and TASK averaged −0.7 in oxides and fluorides. VASP gives the levels, and our own scripts find the band edges. Any check in GPAW calls Libxc through a wrapper of our own for LAK and HLE17, and makes some of its PAW files afresh."}, "structure": {"origin_choice": 2, "cell": {"a": 10.629}, "sites": [["Sn", "16c", 0, 0, 0], ["Ta", "16d", 0.5, 0.5, 0.5], ["O", "8a", 0.125, 0.125, 0.125], ["O", "48f", 0.4377, 0.125, 0.125]], "relaxed_in": "r²SCAN", "starting_structure": "a calculated one from the Materials Project"}, "values": {"band_gap_in_LAK_in_eV": 1.68, "excess_of_the_least_direct_gap_over_the_band_gap_in_LAK_in_eV": 0.17}, "notes_on_the_results": {"notes": ["Band gap in LAK, by VASP, on the structure that r²SCAN gave: 1.68 eV, indirect, from L to Γ. The least direct gap is 1.85 eV, at L.", "Band gap in r²SCAN itself, by our DFT code in the ground state: 1.65 eV, indirect, from L to Γ."]}, "run_times": {"this_calculation": ["VASP, LAK ground state and band-edge search (22 atoms, 3×3×3 k-mesh): 3.3 min on 16 vCPUs (Intel Xeon)."]}}